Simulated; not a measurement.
{"material": "amorphous SiO₂/largely crystalline HfO₂ with an oxide layer of 75% Be and 25% Th", "family": "dipole layers between amorphous silica and largely crystalline hafnia", "design": {"dopant": "Be", "codopant": "Th", "share": 25}, "added_cations_1e14_per_cm2": {"Be": 5.44, "Th": 1.81}, "method": "Learned potentials made this structure. NEP89 quenched the two films, and PET-MAD relaxed them, and then, with every mass set to 25 u, melted the middle of the stack at 5000 K, held it at 3200 K for 4.5 ps, cooled it to 1400 K in 9 ps and then to 100 K, and relaxed it. r²SCAN at 500 eV (PAW, Γ point, dipole correction) then relaxed it for up to 12 steps, towards 0.12 eV/Å. Atoms tagged 0 stayed where the potentials put them, and those tagged 2 moved as one body. The undoped stacks' and crystalline oxides' values were calculated beforehand in the DFT code, with the same PAW files. A threshold shift is the vacuum step of a blank, which is the same stack with a layer of HfO₂, less this stack's.", "check_against_measurements": "This method missed its check: for six elements, differences between mean shifts were 0.32 V off, where 0.25 was allowed and predicting no change gives 0.44. That supports a large change's direction, and not its size. The other quantities are unchecked. No measured shift was compared for Be. No measured shift was compared for Th.", "limits": "There is no silicon channel, gate metal or fixed charge, and the layer was put at the interface by hand. The potentials have no explicit long-range electrostatics. PET-MAD's energies favour large dipoles more than r²SCAN's do, so it probably exaggerates differences between layers. The slab's free faces can set its gap. The melt's height is fixed by an assumed volume for each oxide, which the added thickness mostly repeats.", "note": "This is one small glass. Its step scatters from glass to glass by 0.6 to 1.2 V, depending on the layer, so only the mean of many is a prediction. A state's shares are as the DFT code divides it among the atoms, and another division would give other shares.", "zero_of_the_shifts": "The blank only adds HfO₂ to HfO₂, which should shift nothing, yet its vacuum step lies 0.26 ± 0.05 V from that of the stack with no layer, for an unknown cause. So the zero of these shifts is unsure by about that much, and those from the blank were mostly more negative than the measured ones. This layer's mean shift is negative from the blank and positive from the stack with no layer, so the calculation doesn't show which way it moves a threshold.", "threshold_shift_of_all_cells_V": {"mean": -0.109, "standard_error": 0.065, "cells": 127, "mean_from_the_stack_with_no_layer": 0.157}, "r2SCAN": {"vacuum_step_hafnia_less_silica_eV": -1.464, "slab_gap_eV": 4.105, "highest_filled_state_shares": {"O": 0.93, "Si": 0.03, "Hf": 0.0, "Be": 0.02, "Th": 0.02}, "lowest_empty_state_shares": {"O": 0.39, "Si": 0.0, "Hf": 0.6, "Be": 0.0, "Th": 0.0}, "threshold_shift_V": -0.036, "largest_force_left_eV_per_angstrom": 0.092, "dopants": {"Be": {"effective_coordination_number": 3.6, "oxygen_bond_angstrom": 1.615, "share_of_its_oxygens_on_Si": 0.75, "share_of_its_oxygens_on_Hf": 0.6}, "Th": {"effective_coordination_number": 4.7, "oxygen_bond_angstrom": 2.257, "share_of_its_oxygens_on_Si": 0.5, "share_of_its_oxygens_on_Hf": 0.5}}, "Si_O_Si_bridges": 37, "oxygens_on_one_Si": 22, "O_O_bonds": 0}, "structure_from_the_learned_potentials": {"cell_angstrom": [10.5, 10.5, 28.0], "elements": "O Si O O O O Si O O O Si O O O Si O O Si O Si O Si O O O Si O Si Si O Si Si O O O O Si O O O O O Si O O O O O Si Si Si Si O O O O O O O O Si O O Si Si Si O O Si O Si O O Hf O Hf Hf Hf Hf O Hf O Hf Hf O O Hf O Hf O Hf O Hf O O Hf O O O Hf O Hf O O O O O O O O O O Hf O O O O O O O O O O O Hf Hf Hf O Hf O O Hf O O O O Hf O Hf O Hf O O O O Be O Be Be O Th O O O O O Be Be Th Be O O", "tags": "010100001001101001000101011101000010001111011110110101011011111010010011112211221221121212112222111112212221122121222111122212211112121112222121111111111111111111", "positions_angstrom": [[2.121, 7.28, 5.263], [6.871, 9.247, 9.785], [10.264, 1.556, 7.998], [0.347, 8.057, 18.16], [2.691, 8.242, 7.752], [8.355, 8.876, 6.818], [4.831, 10.38, 6.147], [0.05, 10.174, 6.037], [4.112, 2.696, 15.018], [6.27, 8.581, 8.386], [0.687, 0.964, 6.774], [1.721, 0.553, 11.814], [1.462, 2.544, 10.03], [10.127, 7.461, 5.634], [2.514, 1.753, 10.991], [0.096, 8.623, 8.05], [5.405, 4.219, 6.413], [4.982, 4.654, 9.953], [1.073, 3.748, 7.603], [0.381, 2.865, 8.757], [3.674, 9.359, 5.568], [9.146, 6.213, 13.432], [3.021, 3.514, 5.74], [7.365, 0.26, 9.456], [0.8, 4.905, 5.279], [6.331, 5.974, 12.525], [8.829, 6.462, 14.982], [9.01, 9.541, 15.728], [0.868, 6.426, 5.847], [5.715, 5.264, 11.255], [1.425, 3.586, 6.028], [3.498, 0.993, 8.369], [4.831, 1.484, 5.673], [4.603, 10.494, 7.739], [5.774, 1.477, 13.48], [6.742, 6.724, 6.656], [9.913, 8.779, 6.588], [4.023, 2.496, 7.972], [3.436, 0.899, 9.965], [2.08, 5.891, 12.188], [3.252, 0.516, 14.066], [9.726, 7.637, 12.814], [6.857, 8.356, 6.9], [3.359, 4.907, 10.158], [3.795, 9.06, 12.804], [7.916, 5.72, 12.528], [7.997, 8.394, 10.564], [1.055, 6.288, 7.466], [2.69, 6.282, 10.744], [1.359, 5.47, 13.561], [1.317, 7.613, 8.356], [0.338, 0.098, 12.689], [0.813, 2.128, 5.625], [1.231, 6.816, 14.5], [2.126, 0.716, 7.517], [5.954, 7.538, 12.504], [5.669, 3.208, 9.861], [6.137, 9.443, 5.904], [10.3, 5.038, 13.305], [1.533, 7.046, 9.864], [4.796, 8.364, 11.73], [9.564, 3.473, 9.429], [5.734, 5.344, 13.904], [5.452, 5.758, 7.026], [5.288, 6.146, 15.227], [3.242, 7.932, 6.235], [4.287, 6.706, 6.42], [5.54, 9.401, 10.759], [4.372, 2.923, 6.428], [5.309, 5.519, 8.633], [4.207, 1.814, 13.631], [8.19, 10.121, 14.476], [3.924, 9.895, 19.041], [0.448, 6.718, 16.547], [2.299, 3.655, 20.716], [4.049, 5.07, 21.202], [5.825, 5.875, 18.265], [9.313, 4.296, 18.307], [4.049, 10.317, 21.215], [5.803, 6.182, 20.921], [5.639, 9.288, 18.194], [9.298, 3.652, 20.72], [0.549, 5.067, 21.202], [2.031, 9.354, 18.301], [3.874, 7.361, 10.862], [2.298, 0.93, 20.919], [9.359, 1.004, 18.489], [4.048, 8.943, 22.687], [3.55, 9.114, 15.096], [7.545, 3.694, 22.674], [3.883, 1.499, 16.911], [10.462, 2.556, 17.866], [9.3, 2.401, 22.304], [2.298, 8.904, 20.732], [4.045, 3.698, 22.672], [0.55, 10.315, 21.215], [3.832, 2.453, 18.669], [8.096, 8.571, 16.703], [4.544, 7.478, 17.825], [8.807, 8.157, 18.72], [8.16, 2.14, 12.029], [7.551, 5.067, 21.205], [0.548, 6.502, 22.732], [7.814, 10.058, 19.0], [4.049, 1.258, 22.732], [5.796, 3.657, 20.718], [5.796, 8.905, 20.732], [5.75, 0.97, 17.845], [9.027, 6.402, 17.569], [0.55, 1.257, 22.734], [0.552, 3.696, 22.672], [9.5, 0.315, 16.645], [2.299, 7.648, 22.311], [6.525, 6.298, 16.303], [7.554, 6.501, 22.735], [9.299, 0.924, 20.924], [5.801, 0.93, 20.921], [2.458, 3.205, 16.697], [8.037, 2.501, 18.639], [4.016, 5.442, 15.955], [2.086, 5.901, 17.46], [9.3, 6.18, 20.917], [9.297, 8.901, 20.73], [4.049, 6.503, 22.731], [6.011, 2.693, 18.815], [7.548, 10.315, 21.217], [5.799, 2.405, 22.302], [2.296, 0.305, 16.936], [2.421, 4.121, 18.518], [4.784, 9.936, 16.329], [6.898, 7.609, 18.778], [2.3, 2.406, 22.301], [0.53, 4.825, 19.152], [2.298, 6.182, 20.916], [8.567, 2.687, 15.104], [0.504, 10.442, 19.126], [7.785, 1.472, 13.799], [7.549, 1.256, 22.737], [9.3, 7.648, 22.311], [0.549, 8.943, 22.687], [5.801, 7.65, 22.313], [5.832, 3.976, 17.449], [7.544, 8.942, 22.688], [7.511, 5.002, 19.15], [10.411, 1.262, 13.696], [9.067, 8.633, 11.626], [2.008, 4.25, 14.389], [3.309, 6.777, 16.998], [0.378, 8.156, 13.959], [10.298, 8.605, 15.396], [0.234, 2.71, 15.498], [1.257, 9.399, 13.424], [9.711, 10.026, 11.757], [3.457, 2.356, 12.211], [10.338, 4.687, 16.473], [4.736, 7.615, 14.871], [3.217, 4.024, 15.461], [8.032, 6.845, 16.248], [7.698, 2.321, 9.978], [2.631, 10.087, 12.839], [4.08, 5.105, 19.12], [2.437, 8.159, 16.524]]}, "structure_after_r2SCAN": {"cell_angstrom": [10.5, 10.5, 28.0], "elements": "O Si O O O O Si O O O Si O O O Si O O Si O Si O Si O O O Si O Si Si O Si Si O O O O Si O O O O O Si O O O O O Si Si Si Si O O O O O O O O Si O O Si Si Si O O Si O Si O O Hf O Hf Hf Hf Hf O Hf O Hf Hf O O Hf O Hf O Hf O Hf O O Hf O O O Hf O Hf O O O O O O O O O O Hf O O O O O O O O O O O Hf Hf Hf O Hf O O Hf O O O O Hf O Hf O Hf O O O O Be O Be Be O Th O O O O O Be Be Th Be O O", "tags": "010100001001101001000101011101000010001111011110110101011011111010010011112211221221121212112222111112212221122121222111122212211112121112222121111111111111111111", "positions_angstrom": [[2.121, 7.28, 5.263], [6.758, 9.357, 9.751], [10.264, 1.556, 7.998], [-0.214, 8.341, 18.051], [2.691, 8.242, 7.752], [8.355, 8.876, 6.818], [4.831, 10.38, 6.147], [0.05, 10.174, 6.037], [3.703, 2.914, 14.999], [6.27, 8.581, 8.386], [0.687, 0.964, 6.774], [1.533, 0.717, 11.741], [1.451, 2.667, 9.988], [10.127, 7.461, 5.634], [2.438, 1.852, 10.947], [0.096, 8.623, 8.05], [5.405, 4.219, 6.413], [4.861, 4.736, 9.969], [1.073, 3.748, 7.603], [0.381, 2.865, 8.757], [3.674, 9.359, 5.568], [8.858, 6.461, 13.401], [3.021, 3.514, 5.74], [7.246, 0.355, 9.355], [0.8, 4.905, 5.279], [6.041, 6.19, 12.522], [8.515, 6.733, 14.951], [8.594, 9.781, 15.578], [0.868, 6.426, 5.847], [5.53, 5.462, 11.228], [1.425, 3.586, 6.028], [3.498, 0.993, 8.369], [4.831, 1.484, 5.673], [4.603, 10.494, 7.739], [5.47, 1.719, 13.513], [6.742, 6.724, 6.656], [9.913, 8.779, 6.588], [4.023, 2.496, 7.972], [3.355, 0.938, 9.968], [1.928, 6.047, 12.201], [2.954, 0.732, 13.992], [9.469, 7.865, 12.785], [6.857, 8.356, 6.9], [3.24, 5.02, 10.135], [3.578, 9.333, 12.64], [7.614, 5.912, 12.577], [7.843, 8.529, 10.584], [1.055, 6.288, 7.466], [2.58, 6.379, 10.759], [1.066, 5.704, 13.512], [1.317, 7.613, 8.356], [0.144, 0.318, 12.641], [0.813, 2.128, 5.625], [0.901, 7.054, 14.444], [2.126, 0.716, 7.517], [5.732, 7.769, 12.52], [5.527, 3.282, 9.962], [6.137, 9.443, 5.904], [10.008, 5.296, 13.22], [1.418, 7.099, 9.874], [4.609, 8.568, 11.66], [9.547, 3.492, 9.396], [5.303, 5.562, 13.833], [5.452, 5.758, 7.026], [4.809, 6.393, 15.121], [3.242, 7.932, 6.235], [4.287, 6.706, 6.42], [5.387, 9.541, 10.654], [4.372, 2.923, 6.428], [5.309, 5.519, 8.633], [3.908, 2.034, 13.632], [7.826, 10.307, 14.275], [3.307, 10.255, 18.902], [-0.089, 6.985, 16.45], [1.678, 4.016, 20.572], [3.428, 5.43, 21.058], [5.249, 6.17, 18.104], [8.743, 4.583, 18.183], [3.428, 10.677, 21.071], [5.182, 6.542, 20.777], [5.063, 9.602, 18.134], [8.676, 4.012, 20.576], [-0.072, 5.428, 21.058], [1.424, 9.687, 18.167], [3.734, 7.486, 10.841], [1.677, 1.29, 20.775], [8.763, 1.307, 18.314], [3.426, 9.303, 22.543], [3.047, 9.33, 14.986], [6.924, 4.055, 22.53], [3.336, 1.743, 16.867], [9.93, 2.848, 17.793], [8.678, 2.761, 22.159], [1.677, 9.264, 20.588], [3.424, 4.058, 22.528], [-0.071, 10.676, 21.071], [3.275, 2.747, 18.61], [7.663, 8.819, 16.54], [3.99, 7.782, 17.734], [8.246, 8.452, 18.596], [7.895, 2.269, 11.898], [6.93, 5.428, 21.061], [-0.073, 6.862, 22.588], [7.219, 10.367, 18.843], [3.428, 1.619, 22.588], [5.175, 4.018, 20.574], [5.175, 9.265, 20.588], [5.203, 1.27, 17.753], [8.482, 6.665, 17.488], [-0.072, 1.618, 22.589], [-0.07, 4.056, 22.528], [8.987, 0.579, 16.498], [1.678, 8.009, 22.167], [6.05, 6.6, 16.178], [6.933, 6.862, 22.591], [8.678, 1.285, 20.78], [5.18, 1.29, 20.777], [1.982, 3.478, 16.611], [7.466, 2.815, 18.484], [3.564, 5.689, 15.886], [1.564, 6.185, 17.339], [8.679, 6.54, 20.773], [8.676, 9.261, 20.586], [3.428, 6.863, 22.587], [5.436, 3.013, 18.705], [6.926, 10.675, 21.073], [5.178, 2.766, 22.158], [1.665, 0.658, 16.837], [1.836, 4.417, 18.403], [4.198, 10.184, 16.282], [6.342, 7.915, 18.641], [1.679, 2.766, 22.157], [-0.061, 5.172, 19.024], [1.676, 6.542, 20.772], [8.2, 2.928, 14.952], [-0.121, 10.751, 18.996], [7.453, 1.684, 13.675], [6.928, 1.617, 22.593], [8.679, 8.008, 22.167], [-0.072, 9.303, 22.543], [5.18, 8.011, 22.168], [5.26, 4.256, 17.313], [6.923, 9.302, 22.544], [6.907, 5.303, 19.016], [10.206, 1.484, 13.631], [8.894, 8.84, 11.608], [1.64, 4.455, 14.335], [2.753, 7.113, 16.937], [0.082, 8.397, 13.907], [9.924, 8.894, 15.288], [-0.16, 2.979, 15.425], [1.053, 9.609, 13.418], [9.554, 10.22, 11.69], [3.272, 2.547, 12.168], [9.851, 4.95, 16.389], [4.216, 7.838, 14.746], [2.814, 4.265, 15.416], [7.569, 7.127, 16.149], [7.604, 2.429, 9.82], [2.418, 10.3, 12.734], [3.492, 5.415, 18.987], [1.914, 8.468, 16.454]]}, "run_times": ["melt and quench of 2 cells with the learned potential PET-MAD, 64 runs (162 atoms): 2,350 to 7,315 s each on 4 vCPUs (AMD EPYC, Intel Xeon).", "r²SCAN relaxation, 128 runs (162 atoms): 141 to 1,270 s each on 16 vCPUs (AMD EPYC, Intel Xeon).", "HSE06 single point, 4 runs (162 atoms): 645 to 1,052 s each on 16 vCPUs (AMD EPYC, Intel Xeon)."]}